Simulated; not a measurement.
{"material": "PdCoO₂ on InAlP₂(001)", "family": "semiconductors under one contact", "design": {"semiconductor": "InAlP2", "face": "(001)", "contact": "PdCoO2"}, "name": "PdCoO₂ on InAlP₂(001)", "semiconductor": "InAlP2", "semiconductor_face": "(001)", "contact": "PdCoO2", "contact_structure": "delafossite", "contact_space_group": "R-3m", "spin": "none, so any magnetic order is left out", "terminating_element": null, "segregated_element": null, "method": "Periodic cells of alternating semiconductor and contact, each with two interfaces and its own orientation of the contact, which takes the strain. The learned potential PET-MAD chose each cell's endings and arrangement. Our DFT code then relaxed all but the semiconductor's middle in r²SCAN (PAW, 480 eV). A barrier joins r²SCAN's Fermi level to the bulk's HSE06 band edges through the electrostatic potential in that middle, with spin–orbit coupling in the valence edge. It and the interface energy are means of the cell's two interfaces. The interface energy is against the bulk semiconductor and the strained contact, whose strain energy is the learned potential's, at the chemical potentials given, and against the pure element for any added atoms. A relaxation has settled once its forces are under 0.12 eV/Å and the next step promises under 0.03 eV, or once they are under 0.35 eV/Å and two steps have gained under 0.03 eV.", "check_against_measurements": {"summary": "The calculated electron barriers were compared with 84 published values, for cleanly laid metals and a few silicides on 16 semiconductors, and their difference between two semiconductors under one contact was 0.42 eV off (root mean square), or 0.38 eV without two partly finished cases. Diamond, SiC, GaN and ZnO were then set aside, as their barriers had been 0.6 to 1.2 eV off in separate checks of changing the contact, and on the other eleven it was 0.30 eV off, against 0.58 eV for predicting none, with barriers that were 0.16 eV too low on average, and nearly 0.4 eV on ZnS, ZnTe and CdTe. The difference between two contacts on one III–V crystal was worse than predicting none, and so was that between two nitrides or other such compounds on Si or Ge. On Ge, counting a later comparison, six of the seven contacts that were calculated under 0.35 eV measure 0.49 to 0.60. The ordered alloys, InAs, GaSb, AlSb, AlP, BP, BAs, BeTe, CdSe, the polar faces of CdS, compound contacts on any of these but Si and Ge, hole barriers, interface energies and the effect of changing the face are unchecked.", "properties": {"electron barrier": {"bar": "missed, with an error in a change of 0.42 eV, against a bar of 0.40 and 1.50 for predicting no change, once two partly finished cases are counted", "least_change_taken_as_resolved": "0.45 eV"}}, "failed": {"a barrier's change between two contacts on one III–V crystal": "an error in a change of 0.22 eV, against a bar of 0.40 and 0.17 for predicting no change", "a barrier's change between two nitrides or other such compounds on Si or Ge": "an error in a change of 0.36 eV, against a bar of 0.40 and 0.26 for predicting no change"}}, "notes": ["a negative interface energy may mean that the two crystals gain by reacting, or may come from a free chemical potential's being put in the middle of its range. The barrier is that of the arrangements found, and another search could give a different one", "every interface is clean and at 0 K; the search lets the outer 3 to 4 Å of each crystal mix, which for a reactive metal can take up most or all of the contact, as that may be only 11 Å thick", "the search is short and can miss the lowest arrangement, and the barriers have no image lowering or band bending", "the k-mesh is shifted to leave out the zone's centre, so states at a band's very edge aren't sampled; a negative barrier means that the Fermi level lies in the band, and its size is rough", "VASP supplied the band edges' small steps from the k-mesh to the true extrema, and the spin–orbit shift", "InAlP₂ is an ordered crystal, which stands for the alloy with equal parts"], "electron_barrier_eV": 1.2, "hole_barrier_eV": 1.03, "hse06_band_gap_eV": 2.23, "interface_energy_J_per_m2": -3.16, "values_are": "means over the cells", "cells_without_a_result": 0, "barrier_standard_error_eV": 0.36, "barrier_standard_error_is": "from the difference between a cell's two interfaces", "chemical_potentials_against_the_elements_eV": {"In": -0.73, "Al": -0.73, "P": -0.37, "Pd": -1.44, "Co": -1.44, "O": -0.72}, "cells": [{"contact_face": "(0001)", "contact_strains_percent": [0.4, -3.4], "area_angstrom2": 80.5, "formula": "Al26Co36In20O74P40Pd24", "electron_barrier_eV": 1.2, "hole_barrier_eV": 1.03, "interface_energy_J_per_m2": -3.16, "rough_electron_barriers_at_the_semiconductors_upper_and_lower_faces_from_the_field_in_its_middle_eV": [1.56, 0.83], "k_mesh": [6, 2, 1], "largest_force_eV_per_angstrom": 0.079, "relaxation_settled": true, "thickest_mixed_layer_angstrom": 1.4, "contact_atoms": 134, "contact_atoms_over_3.6_angstrom_from_the_semiconductors": 75, "structure_from_the_learned_potential": {"lattice_angstrom": [[4.012, 4.012, 0.0], [-12.035, 8.024, 0.0], [2.45, -1.632, 39.983]], "species": ["O", "O", "O", "O", "O", "O", "O", "O", "O", "O", "O", "O", "Co", "Co", "Co", "Co", "Co", "Co", "Co", "Co", "Co", "Co", "Co", "Co", "O", "O", "O", "O", "O", "O", "O", "O", "O", "O", "O", "Al", "Al", "Al", "Al", "Al", "O", "Al", "O", "P", "P", "P", "P", "P", "In", "In", "In", "In", "In", "P", "P", "P", "P", "P", "Al", "Al", "Al", "Al", "Al", "P", "P", "P", "P", "P", "In", "In", "In", "In", "In", "P", "P", "P", "P", "P", "Al", "Al", "Al", "Al", "Al", "P", "P", "P", "P", "P", "In", "In", "In", "In", "In", "P", "P", "P", "P", "P", "Al", "Al", "Al", "Al", "Al", "P", "P", "P", "P", "P", "In", "In", "In", "In", "In", "P", "P", "P", "P", "P", "O", "Al", "Al", "Al", "Al", "Al", "O", "O", "O", "O", "O", "O", "O", "O", "O", "O", "O", "O", "Co", "Co", "Co", "Co", "Co", "Co", "Co", "Co", "Co", "Co", "Co", "Co", "O", "O", "O", "O", "O", "O", "O", "O", "O", "O", "O", "O", "Pd", "Pd", "Pd", "Pd", "Pd", "Pd", "Pd", "Pd", "Pd", "Pd", "Pd", "Pd", "O", "O", "O", "O", "O", "O", "O", "O", "O", "O", "O", "O", "Co", "Co", "Co", "Co", "Co", "Co", "Co", "Co", "Co", "Co", "Co", "Co", "O", "O", "O", "O", "O", "O", "O", "O", "O", "O", "O", "O", "Pd", "Pd", "Pd", "Pd", "Pd", "Pd", "Pd", "Pd", "Pd", "Pd", "Pd", "Pd"], "cartesian_positions_angstrom": [[-1.605, 1.822, -15.182], [-10.887, 9.168, -15.182], [0.447, 3.822, -15.168], [-8.227, 8.531, -15.128], [-5.478, 7.805, -15.062], [-7.561, 5.753, -15.066], [-8.869, 11.158, -15.111], [-4.883, 5.167, -15.018], [-0.271, 6.415, -15.049], [-2.202, 4.484, -15.028], [-6.216, 10.449, -15.044], [-2.829, 7.091, -14.934], [-3.757, 3.974, -14.256], [-7.094, 7.365, -14.257], [-0.4, 0.767, -14.294], [1.52, 2.682, -14.254], [-0.999, 3.243, -14.2], [-9.768, 8.038, -14.193], [0.895, 5.334, -14.153], [-6.407, 4.694, -14.038], [-7.795, 10.054, -14.089], [-5.084, 9.347, -14.05], [-4.424, 6.679, -14.01], [-1.722, 5.961, -13.964], [2.104, 4.276, -13.199], [-6.72, 8.858, -13.067], [-8.591, 6.965, -13.088], [-11.319, 7.731, -13.11], [-9.477, 9.585, -13.098], [-6.082, 6.33, -13.022], [-3.905, 8.234, -12.996], [-5.184, 3.566, -12.986], [-0.49, 4.677, -12.939], [-2.598, 2.725, -12.734], [-3.317, 5.692, -12.532], [-7.264, 7.516, -11.944], [-10.648, 8.884, -11.903], [-1.642, 1.386, -11.852], [-3.787, 4.033, -11.742], [-3.295, 7.319, -11.586], [0.016, 2.038, -11.605], [-0.172, 3.856, -11.328], [-4.553, 7.379, -10.408], [-5.613, 3.981, -10.157], [-9.426, 8.063, -10.147], [-2.079, 4.037, -10.045], [1.754, 4.181, -10.027], [-6.054, 7.776, -9.978], [-6.042, 10.034, -8.714], [-9.952, 10.004, -8.603], [-1.971, 6.066, -8.551], [-6.103, 5.811, -8.422], [-2.072, 2.104, -8.425], [-8.136, 5.981, -6.976], [-0.043, 6.024, -6.914], [-4.002, 6.016, -6.998], [-7.98, 10.068, -7.023], [0.04, 2.006, -7.032], [-8.024, 8.024, -5.692], [-4.012, 4.012, -5.692], [-4.012, 8.024, -5.692], [0.0, 0.0, -5.692], [0.0, 4.012, -5.692], [-10.03, 8.024, -4.398], [-2.006, 8.024, -4.398], [-6.018, 8.024, -4.398], [2.006, 4.012, -4.398], [-2.006, 4.012, -4.398], [-6.018, 10.03, -2.846], [-2.006, 6.018, -2.846], [-6.018, 6.018, -2.846], [2.006, 2.006, -2.846], [-2.006, 2.006, -2.846], [-8.024, 6.018, -1.294], [0.0, 6.018, -1.294], [-4.012, 6.018, -1.294], [-8.024, 10.03, -1.294], [0.0, 2.006, -1.294], [-8.024, 8.024, 0.0], [-4.012, 4.012, 0.0], [-4.012, 8.024, 0.0], [0.0, 0.0, 0.0], [0.0, 4.012, 0.0], [-10.03, 8.024, 1.294], [-2.006, 8.024, 1.294], [-6.018, 8.024, 1.294], [2.006, 4.012, 1.294], [-2.006, 4.012, 1.294], [-6.018, 10.03, 2.846], [-2.006, 6.018, 2.846], [-6.018, 6.018, 2.846], [2.006, 2.006, 2.846], [-2.006, 2.006, 2.846], [-8.024, 6.018, 4.398], [0.0, 6.018, 4.398], [-4.012, 6.018, 4.398], [-8.024, 10.03, 4.398], [0.0, 2.006, 4.398], [-8.024, 8.024, 5.692], [-4.012, 4.012, 5.692], [-4.012, 8.024, 5.692], [0.0, 0.0, 5.692], [0.0, 4.012, 5.692], [-10.04, 7.997, 6.96], [-2.003, 8.051, 7.024], [-6.014, 8.058, 6.995], [2.0, 3.993, 6.979], [-1.996, 3.938, 6.931], [-2.041, 5.936, 8.454], [-1.972, 1.991, 8.542], [-10.084, 9.982, 8.512], [-5.986, 6.085, 8.627], [-6.019, 10.054, 8.597], [-3.916, 5.897, 10.091], [-0.0, 5.78, 10.017], [-0.016, 1.875, 10.116], [-8.104, 10.159, 10.046], [-8.052, 6.396, 10.131], [-3.494, 7.405, 10.556], [0.276, 3.83, 11.433], [3.614, 3.934, 11.611], [-3.755, 8.699, 11.731], [-4.039, 3.18, 11.856], [-8.207, 8.332, 11.515], [1.895, 3.638, 12.305], [-1.468, 6.726, 12.915], [-0.791, 4.0, 12.893], [-2.94, 2.098, 12.911], [-6.375, 5.244, 12.93], [-9.506, 8.642, 12.811], [-7.622, 10.785, 12.87], [-0.194, 1.268, 12.928], [-6.989, 8.039, 12.844], [-3.596, 4.582, 12.924], [-4.265, 7.42, 12.994], [-8.885, 5.907, 12.983], [-1.771, 0.892, 13.895], [-6.485, 9.556, 13.913], [-5.838, 6.882, 13.922], [-0.418, 5.556, 13.996], [2.885, 2.219, 13.902], [-3.114, 6.221, 13.931], [-5.146, 4.22, 14.011], [-2.41, 3.552, 13.996], [-11.105, 8.206, 13.969], [-7.834, 4.855, 14.126], [0.266, 2.836, 14.007], [-8.47, 7.518, 13.981], [0.715, 4.4, 14.904], [3.343, 3.761, 14.866], [-1.974, 5.101, 14.926], [-3.967, 3.107, 14.962], [-5.435, 8.413, 14.94], [-4.677, 5.797, 14.899], [-1.292, 2.39, 14.929], [-2.657, 7.712, 14.979], [1.397, 1.727, 14.911], [-8.049, 9.126, 14.872], [-7.338, 6.435, 14.968], [-10.009, 7.056, 14.916], [-2.657, 7.735, 16.976], [-3.986, 3.09, 16.972], [-4.668, 5.765, 16.935], [-1.986, 5.09, 16.954], [0.687, 4.421, 16.94], [3.346, 3.759, 16.904], [-10.017, 7.075, 16.919], [-1.316, 2.413, 16.949], [1.36, 1.744, 16.924], [-8.029, 9.111, 16.897], [-5.372, 8.417, 16.946], [-7.338, 6.421, 16.958], [-2.66, 7.756, 18.965], [-4.007, 3.083, 18.968], [-4.668, 5.75, 18.944], [-1.998, 5.09, 18.962], [0.661, 4.434, 18.947], [3.342, 3.761, 18.904], [-10.017, 7.086, 18.905], [-1.344, 2.43, 18.95], [1.332, 1.756, 18.913], [-8.012, 9.095, 18.892], [-5.33, 8.424, 18.934], [-7.342, 6.412, 18.939], [-6.218, 5.294, 19.923], [-3.545, 4.628, 19.936], [-4.211, 7.3, 19.922], [-1.538, 6.632, 19.946], [-2.881, 1.957, 19.94], [-0.208, 1.29, 19.896], [-9.564, 8.641, 19.863], [-0.874, 3.964, 19.94], [1.798, 3.297, 19.896], [-7.558, 10.645, 19.866], [-8.894, 5.962, 19.897], [-6.887, 7.971, 19.888], [-5.765, 6.848, 20.875], [-3.09, 6.176, 20.91], [-7.768, 4.842, 20.897], [-5.091, 4.174, 20.91], [-2.417, 3.501, 20.922], [0.261, 2.825, 20.895], [-9.1, 10.183, 20.832], [-0.409, 5.505, 20.937], [-1.741, 0.822, 20.889], [-11.106, 8.177, 20.83], [-8.44, 7.518, 20.836], [-6.436, 9.524, 20.859], [-3.063, 6.175, 22.902], [-0.402, 5.49, 22.96], [-5.1, 4.15, 22.901], [-2.427, 3.511, 22.922], [0.25, 2.842, 22.899], [2.918, 2.167, 22.81], [-6.423, 9.522, 22.856], [-1.78, 0.813, 22.887], [0.897, 0.169, 22.805], [-8.439, 7.522, 22.809], [-5.764, 6.865, 22.856], [-7.769, 4.826, 22.9]]}, "structure_relaxed_in_r2scan": {"lattice_angstrom": [[4.012, 4.012, 0.0], [-12.035, 8.024, 0.0], [2.365, -1.544, 40.019]], "species": ["O", "O", "O", "O", "O", "O", "O", "O", "O", "O", "O", "O", "Co", "Co", "Co", "Co", "Co", "Co", "Co", "Co", "Co", "Co", "Co", "Co", "O", "O", "O", "O", "O", "O", "O", "O", "O", "O", "O", "Al", "Al", "Al", "Al", "Al", "O", "Al", "O", "P", "P", "P", "P", "P", "In", "In", "In", "In", "In", "P", "P", "P", "P", "P", "Al", "Al", "Al", "Al", "Al", "P", "P", "P", "P", "P", "In", "In", "In", "In", "In", "P", "P", "P", "P", "P", "Al", "Al", "Al", "Al", "Al", "P", "P", "P", "P", "P", "In", "In", "In", "In", "In", "P", "P", "P", "P", "P", "Al", "Al", "Al", "Al", "Al", "P", "P", "P", "P", "P", "In", "In", "In", "In", "In", "P", "P", "P", "P", "P", "O", "Al", "Al", "Al", "Al", "Al", "O", "O", "O", "O", "O", "O", "O", "O", "O", "O", "O", "O", "Co", "Co", "Co", "Co", "Co", "Co", "Co", "Co", "Co", "Co", "Co", "Co", "O", "O", "O", "O", "O", "O", "O", "O", "O", "O", "O", "O", "Pd", "Pd", "Pd", "Pd", "Pd", "Pd", "Pd", "Pd", "Pd", "Pd", "Pd", "Pd", "O", "O", "O", "O", "O", "O", "O", "O", "O", "O", "O", "O", "Co", "Co", "Co", "Co", "Co", "Co", "Co", "Co", "Co", "Co", "Co", "Co", "O", "O", "O", "O", "O", "O", "O", "O", "O", "O", "O", "O", "Pd", "Pd", "Pd", "Pd", "Pd", "Pd", "Pd", "Pd", "Pd", "Pd", "Pd", "Pd"], "cartesian_positions_angstrom": [[-1.52, 1.787, -15.184], [-10.827, 9.134, -15.167], [0.516, 3.759, -15.167], [-8.151, 8.488, -15.084], [-5.422, 7.791, -15.052], [-7.488, 5.738, -15.05], [-8.804, 11.11, -15.119], [-4.776, 5.122, -15.072], [-0.181, 6.381, -15.091], [-2.107, 4.46, -15.058], [-6.15, 10.421, -15.032], [-2.741, 7.061, -14.99], [-3.644, 3.952, -14.254], [-7.003, 7.319, -14.158], [-0.339, 0.732, -14.275], [1.584, 2.639, -14.235], [-0.94, 3.212, -14.184], [-9.706, 8.006, -14.169], [0.966, 5.29, -14.176], [-6.302, 4.663, -14.081], [-7.732, 10.029, -14.086], [-5.014, 9.326, -14.034], [-4.341, 6.639, -14.066], [-1.647, 5.936, -14.004], [2.16, 4.236, -13.186], [-6.69, 8.845, -13.006], [-8.521, 6.956, -13.036], [-11.272, 7.695, -13.094], [-9.404, 9.535, -13.034], [-5.911, 6.228, -13.131], [-3.824, 8.2, -13.046], [-5.076, 3.546, -13.034], [-0.442, 4.666, -12.954], [-2.531, 2.717, -12.8], [-3.292, 5.678, -12.511], [-7.681, 7.941, -11.755], [-10.704, 8.918, -11.914], [-1.625, 1.394, -11.879], [-3.818, 4.064, -11.735], [-3.357, 7.292, -11.6], [0.006, 2.05, -11.564], [-0.179, 3.858, -11.334], [-4.637, 7.437, -10.47], [-5.659, 3.966, -10.178], [-9.537, 8.089, -10.122], [-2.103, 4.04, -10.064], [1.75, 4.193, -10.037], [-6.125, 7.782, -10.026], [-6.046, 9.982, -8.678], [-9.967, 10.068, -8.584], [-1.988, 6.068, -8.553], [-6.12, 5.809, -8.462], [-2.086, 2.112, -8.436], [-8.13, 5.983, -6.983], [-0.055, 6.023, -6.922], [-4.027, 6.02, -7.016], [-7.988, 10.069, -7.02], [0.027, 2.009, -7.038], [-8.024, 8.024, -5.692], [-4.012, 4.012, -5.692], [-4.012, 8.024, -5.692], [0.0, 0.0, -5.692], [0.0, 4.012, -5.692], [-10.03, 8.024, -4.398], [-2.006, 8.024, -4.398], [-6.018, 8.024, -4.398], [2.006, 4.012, -4.398], [-2.006, 4.012, -4.398], [-6.018, 10.03, -2.846], [-2.006, 6.018, -2.846], [-6.018, 6.018, -2.846], [2.006, 2.006, -2.846], [-2.006, 2.006, -2.846], [-8.024, 6.018, -1.294], [0.0, 6.018, -1.294], [-4.012, 6.018, -1.294], [-8.024, 10.03, -1.294], [0.0, 2.006, -1.294], [-8.024, 8.024, 0.0], [-4.012, 4.012, 0.0], [-4.012, 8.024, 0.0], [0.0, 0.0, 0.0], [0.0, 4.012, 0.0], [-10.03, 8.024, 1.294], [-2.006, 8.024, 1.294], [-6.018, 8.024, 1.294], [2.006, 4.012, 1.294], [-2.006, 4.012, 1.294], [-6.018, 10.03, 2.846], [-2.006, 6.018, 2.846], [-6.018, 6.018, 2.846], [2.006, 2.006, 2.846], [-2.006, 2.006, 2.846], [-8.024, 6.018, 4.398], [0.0, 6.018, 4.398], [-4.012, 6.018, 4.398], [-8.024, 10.03, 4.398], [0.0, 2.006, 4.398], [-8.024, 8.024, 5.692], [-4.012, 4.012, 5.692], [-4.012, 8.024, 5.692], [0.0, 0.0, 5.692], [0.0, 4.012, 5.692], [-10.036, 7.976, 6.969], [-2.013, 8.002, 7.029], [-6.008, 8.025, 7.018], [1.999, 3.975, 6.977], [-1.995, 3.914, 6.914], [-2.025, 5.877, 8.456], [-1.972, 1.97, 8.525], [-10.085, 9.967, 8.506], [-5.98, 6.023, 8.613], [-6.027, 10.031, 8.603], [-3.916, 5.721, 10.102], [0.003, 5.805, 10.019], [-0.02, 1.887, 10.118], [-8.114, 10.142, 10.069], [-8.037, 6.332, 10.152], [-3.494, 7.228, 10.588], [0.268, 3.866, 11.406], [3.607, 3.959, 11.598], [-3.66, 8.599, 11.677], [-4.033, 3.369, 11.749], [-8.217, 8.293, 11.516], [1.88, 3.658, 12.343], [-1.446, 6.818, 12.881], [-0.795, 4.066, 12.868], [-2.941, 2.193, 12.876], [-6.375, 5.287, 12.918], [-9.51, 8.684, 12.822], [-7.618, 10.847, 12.877], [-0.195, 1.311, 12.916], [-7.0, 8.087, 12.869], [-3.581, 4.671, 12.947], [-4.262, 7.48, 13.003], [-8.904, 5.988, 13.015], [-1.773, 0.965, 13.881], [-6.486, 9.618, 13.93], [-5.838, 6.939, 13.932], [-0.405, 5.637, 13.95], [2.89, 2.272, 13.888], [-3.099, 6.291, 13.936], [-5.134, 4.285, 14.005], [-2.403, 3.619, 13.98], [-11.113, 8.266, 13.968], [-7.836, 4.923, 14.11], [0.27, 2.906, 13.961], [-8.479, 7.575, 14.0], [0.714, 4.471, 14.874], [3.327, 3.819, 14.86], [-1.955, 5.172, 14.911], [-3.957, 3.169, 14.947], [-5.434, 8.466, 14.95], [-4.667, 5.86, 14.911], [-1.285, 2.452, 14.913], [-2.648, 7.779, 14.974], [1.392, 1.797, 14.894], [-8.056, 9.188, 14.888], [-7.334, 6.492, 14.974], [-10.023, 7.117, 14.933], [-2.656, 7.792, 16.979], [-3.984, 3.147, 16.959], [-4.667, 5.824, 16.949], [-1.982, 5.153, 16.945], [0.686, 4.474, 16.918], [3.34, 3.811, 16.9], [-10.022, 7.127, 16.937], [-1.316, 2.467, 16.93], [1.36, 1.796, 16.917], [-8.036, 9.163, 16.914], [-5.378, 8.469, 16.96], [-7.339, 6.471, 16.972], [-2.666, 7.804, 18.978], [-4.013, 3.133, 18.963], [-4.675, 5.799, 18.962], [-2.004, 5.139, 18.958], [0.662, 4.475, 18.932], [3.342, 3.801, 18.906], [-10.018, 7.128, 18.926], [-1.343, 2.472, 18.937], [1.335, 1.794, 18.914], [-8.014, 9.136, 18.917], [-5.335, 8.467, 18.957], [-7.344, 6.456, 18.961], [-6.22, 5.338, 19.949], [-3.548, 4.673, 19.944], [-4.215, 7.344, 19.948], [-1.54, 6.677, 19.953], [-2.884, 2.001, 19.929], [-0.211, 1.334, 19.895], [-9.569, 8.685, 19.886], [-0.876, 4.009, 19.93], [1.795, 3.341, 19.896], [-7.562, 10.69, 19.886], [-8.897, 6.005, 19.923], [-6.891, 8.014, 19.918], [-5.769, 6.89, 20.917], [-3.089, 6.216, 20.933], [-7.772, 4.884, 20.929], [-5.09, 4.214, 20.935], [-2.419, 3.542, 20.918], [0.253, 2.872, 20.894], [-9.11, 10.232, 20.855], [-0.41, 5.547, 20.933], [-1.749, 0.869, 20.886], [-11.118, 8.226, 20.854], [-8.447, 7.562, 20.873], [-6.443, 9.569, 20.885], [-3.078, 6.232, 22.94], [-0.403, 5.542, 22.961], [-5.106, 4.21, 22.943], [-2.425, 3.561, 22.922], [0.249, 2.896, 22.908], [2.908, 2.21, 22.847], [-6.438, 9.568, 22.888], [-1.778, 0.854, 22.902], [0.887, 0.217, 22.84], [-8.449, 7.57, 22.856], [-5.777, 6.912, 22.917], [-7.781, 4.877, 22.939]]}}], "notes_on_the_results": {"notes": ["the chemical potentials given are in the middle of the range that the two crystals allow; the search could add or remove atoms at those, as if from a reservoir, and the interface energy includes what that gained; had the two crystals been their only source, with pure elements left over, the same cells would give about −0.3 J/m², or less if those elements reacted in turn"]}, "run_times": ["structure search with the learned potential PET-MAD, 3 runs (220 to 269 atoms): 979 to 1,570 s each on 16 vCPUs (AMD EPYC).", "r²SCAN relaxation in our DFT code (220 atoms): 942 s on 16 vCPUs (Intel Xeon).", "r²SCAN single point in our DFT code (220 atoms): 1,213 s on 16 vCPUs (AMD EPYC)."]}